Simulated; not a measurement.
{"formula": "Mg2CdTe3", "space_group": "Cc", "property": "Pockels effect", "method": {"name": "r²SCAN perturbation theory for χ⁽²⁾, the Raman tensors and the Born charges, and r²SCAN+rVV10 finite displacements for the vibrations at Γ, in a clamped cell at 0 K and at low optical frequency", "program": "The DFT code, with our own scripts for combining those by Veithen, Gonze and Ghosez's formula", "known_error": "In our tests on ten bulk crystals with gaps over 1.5 eV in r²SCAN, a main entry was typically 16% from the measured one and 0.6 to 1.3 times it, but three or four times off against films of AlN and GaN, and other entries were rougher."}, "notes": ["r is in Voigt's notation, with x along a, y along b and z normal to both. Symmetry gives the entries that aren't listed, and all change sign in the inverted crystal.", "Each largest value is over all polarisations of the light and directions of the field. The field's sense, which isn't given, is the one that makes r positive, and its parts' signs follow that.", "A field E changes the refractive index n by −n³rE/2.", "The electrons' and the ions' parts are given for the six largest entries only.", "The values leave out spin–orbit coupling.", "The remaining notes are on the crystal's structure and ground state.", "The gap in r²SCAN+rVV10 is typically 20 to 30% too narrow, by our tests.", "With spin–orbit coupling a gap in r²SCAN+rVV10 is usually too narrow, so it needn't be nearer the real one than the gap without."], "structure": {"cell": {"a": 7.914, "b": 13.713, "c": 7.921, "beta": 109.45}, "sites": [["Mg", "4a", 0, 0.0831, 0], ["Mg", "4a", 0.0017, 0.2495, 0.5001], ["Cd", "4a", 0.0016, 0.4161, 1.0007], ["Te", "4a", 0.3733, 0.0853, 0.122], ["Te", "4a", 0.3748, 0.2524, 0.6272], ["Te", "4a", 0.3806, 0.4166, 0.1272]], "relaxed_in": "r²SCAN+rVV10", "starting_structure": "a calculated one from the Alexandria database"}, "values": {"largest_r_pm_per_V": 3.65, "largest_n3r_pm_per_V": 49.1, "largest_n3r_over_the_permittivity_along_the_field_pm_per_V": 6.03, "of_the_largest_r": {"light_polarised": "at θ = 1° from z and φ = 0° from x", "field": "at θ = 3° from z and φ = 180° from x", "electrons_part_pm_per_V": 3.19, "ions_part_pm_per_V": 0.46, "clamped_permittivity_along_the_field": 8.15, "vibrations_that_give_most": [{"frequency_cm-1": 46, "part_pm_per_V": 0.45, "kinetic_energy": "65% on Te and 25% on Cd"}, {"frequency_cm-1": 244, "part_pm_per_V": -0.17, "kinetic_energy": "85% on Mg and 15% on Te"}, {"frequency_cm-1": 138, "part_pm_per_V": 0.13, "kinetic_energy": "52% on Cd and 47% on Te"}]}, "r_pm_per_V": {"r33": 3.65, "r21": 2.46, "r62": 2.4, "r11": -2.32, "r23": -1.72, "r42": -1.69, "r51": -1.69, "r13": -1.59, "r31": -0.09, "r53": 0.04}, "electrons_parts_pm_per_V": {"r33": 3.2, "r21": 2.2, "r62": 2.19, "r11": -2.16, "r23": -1.56, "r42": -1.55}, "ions_parts_pm_per_V": {"r33": 0.45, "r21": 0.27, "r62": 0.2, "r11": -0.16, "r23": -0.16, "r42": -0.15}, "refractive_indices_for_light_polarised": {"along b": 2.371, "at θ = 85° from z and φ = 0° from x": 2.373, "at θ = 5° from z and φ = 180° from x": 2.379}}, "ground_state": {"method": "r²SCAN+rVV10", "program": "dft", "energy_above_hull_meV_per_atom": 2, "magnetic_order": "none"}, "notes_on_the_results": {"notes": ["The electrons' response keeps r²SCAN's own gap, which is about 2.4 eV on its k-mesh, though a mesh can miss the band edges. The cell is clamped, as above its acoustic resonances, so the part that a piezoelectric strain adds is left out.", "The product n³r is largest for about the same light and field as r.", "The ratio of n³r to the clamped permittivity along the field is largest for about the same light and field as r."]}, "run_times": {"this_property": ["r²SCAN DFPT Raman tensors and χ⁽²⁾ with their ground state (12 atoms, 3×3×3 k-mesh, 5×5×5 k-mesh for the density and further k-points of its own for the field's response): 10 min on 16 vCPUs (AMD EPYC).", "r²SCAN+rVV10 finite-difference Γ-point phonons with their ground state (12 atoms, 36 k-points): 1.7 min on 16 vCPUs (AMD EPYC).", "r²SCAN DFPT permittivity and Born charges with their ground state (12 atoms, 36 k-points, further k-points of its own for the field's response): 88 s on 16 vCPUs (AMD EPYC).", "Together these used 3.6 vCPU-hours."]}}